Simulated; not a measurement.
{"formula": "MgCu2", "space_group": "Fd-3m", "property": "sound speeds, the Debye temperature, and rough estimates of the thermal conductivity", "method": {"name": "Christoffel's equation for sound, starting from the crystal as relaxed in SCAN", "program": "VASP 6.6.1", "run_in": "SCAN", "by_quantity": ["Debye temperature, longitudinal speed of sound, transverse speed of sound: SCAN, from the elastic constants"], "in_general": "The elastic constants, from strained cells in the ground state's own method, give the speeds and the Debye temperature. Cahill's model gives the conductivity of a glass, and Slack's formula a rough one for the crystal, with no scattering calculated and the anharmonicity guessed from Poisson's ratio. In our test on 51 measured crystals, with r²SCAN's elastic constants, Slack's was typically off by a factor of 2.6, either way. The ground state's own program gives the stresses. Our own scripts fit the elastic constants to them, and apply the published formulas.", "as_run": ["The strained cells have a Gaussian smearing of 0.1 eV, on a k-mesh whose supercell is about 100 Å across."]}, "values": {"longitudinal_sound_speed_of_a_polycrystal_in_km/s": 5.18, "shear_sound_speed_of_a_polycrystal_in_km/s": 2.69, "Debye_mean_of_the_sound_speeds_in_km/s": 3.0, "highest_sound_speed_in_any_direction_in_km/s": 5.37, "lowest_sound_speed_in_any_direction_in_km/s": 2.35, "acoustic_impedance_of_a_polycrystal_in_MRayl": 31.6, "Debye_temperature_from_the_elastic_constants_in_K": 372, "least_lattice_thermal_conductivity_at_300_K_by_Cahill's_model_in_W/(m_K)": 0.91, "lattice_thermal_conductivity_at_300_K_by_Slack's_formula_in_W/(m_K)": null}, "structure": {"origin_choice": 2, "cell": {"a": 6.912}, "sites": [["Mg", "8a", 0.125, 0.125, 0.125], ["Cu", "16d", 0.5, 0.5, 0.5]], "relaxed_in": "SCAN", "starting_structure": "a measured one from the Crystallography Open Database"}, "notes_on_the_results": {"notes": ["Sound, from the elastic constants by VASP's SCAN: in a polycrystal 5.18 km/s lengthwise and 2.69 in shear, from a bulk modulus of 105 GPa, a shear modulus of 44.0 GPa and a density of 6.09 g/cm³. Its acoustic impedance is 31.6 MRayl.", "The three waves' speeds in km/s are 4.96, 2.94 and 2.94 along a. Over all directions they range from 2.35 to 5.37.", "Debye temperature: 372 K, from a mean speed of 3.00 km/s, which is over the single crystal's directions and weights the slowest waves most.", "Cahill's model gives 0.91 W/(m K) at 300 K for the conductivity that its lattice would have as a glass, which is roughly the least that it could have.", "In SCAN it is a metal, whose electrons carry and scatter heat, so Slack's estimate is left out.", "The strained cells have a Gaussian smearing of 0.1 eV, on a k-mesh whose supercell is about 100 Å across. A Gaussian smearing of 0.1 eV, as here, can hide a softness that comes from flat bands at the Fermi level, and this calculation tests neither that width nor its k-mesh."]}, "run_times": {"this_calculation": ["The learned potential PET-OMat, finite-difference Hessian to precondition DFT's relaxation, 2 runs (6 atoms): 14 s each on 4 vCPUs (AMD EPYC).", "VASP, SCAN relaxation in a fixed cell for the elastic constants, 2 runs (6 atoms, 21×21×21 k-mesh, 2 steps): 15 min each on 32 vCPUs.", "Together these used 16 vCPU-hours."]}}